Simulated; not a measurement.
{"formula": "EuNp4N5", "space_group": "R-3m", "property": "relaxed structure and formation energy", "method": {"name": "r²SCAN", "program": "dft", "known_error": "On compounds of Pa to Cm in our tests, with or without rVV10, it missed over 50 measured formation enthalpies by 0.07 to 0.08 eV per atom and 147 volumes by 2.2% on average."}, "notes": ["A learned potential took the relaxation's first steps, and DFT finished it. No distortion of lower symmetry was looked for, except any that an order of spins or orbitals brings, so the crystal may be unstable against one.", "The values with spin–orbit coupling rest on a further run, with no atom moved and the spins started along c. All the others leave it out. With Pa to Cm we haven't tested the coupling's effect on the formation energy against measurement, and it can differ much between functionals and between programs.", "The hull is built from a list of measured and predicted phases of these elements, in the same method. Most of those were relaxed by a learned potential and then loosely by DFT, which in a few left the potential's cell as it was.", "In our tests the cohesive energies of Th to Cm missed by up to 1 eV per atom.", "The states at the Fermi level are averaged over about 0.1 eV.", "A label such as Np1 counts that element's sites, in the structure's order.", "Our list of phases has no other structure of this formula, so none was compared.", "r²SCAN puts Eu's filled 4f levels too high, which narrows the gap of a compound of divalent Eu or closes it, and its volume can be 5% too small.", "A partly filled 5f shell has several states in r²SCAN, and a calculation can end in one that is up to 0.1 eV per atom above the lowest, with another gap and another ranking of the magnetic orders. In our tests, r²SCAN's volumes for metals with moments on uranium, plutonium or americium ran from 6% too small to 15% too large.", "The moments on neptunium are the spins alone, without the orbital moment, which opposes the spin and is usually as large or larger. The real moments on neptunium, and their order, may be quite different, and in many such metals they vanish.", "Neptunium has no stable isotope, so this crystal is radioactive.", "DFT can miss strong correlation in the 5f bands of neptunium, so the real states at the Fermi level may be quite different.", "r²SCAN can give a metal moments that are too large, or that the real one lacks, and can choose the wrong order."], "caution": "Some of these results are doubtful; see the notes after them.", "values": {"formation_energy_eV_per_atom": -1.528, "energy_above_hull_meV_per_atom": 9, "cohesive_energy_eV_per_atom": 5.88, "band_gap_eV": 0.0, "states_at_fermi_level_per_eV_per_atom": 0.65, "unenhanced_sommerfeld_coefficient_mJ_per_K2_per_mol_of_atoms": 1.54, "density_g_per_cm3": 12.58, "volume_Å3_per_atom": 15.45, "magnetic_order": "ferrimagnetic", "kind_of_order_is_decided_in_this_method": false, "net_moment_μB_per_formula_unit": 6.27, "formation_energy_with_spin_orbit_eV_per_atom": -1.537, "band_gap_with_spin_orbit_eV": 0.0, "states_at_fermi_level_with_spin_orbit_per_eV_per_atom": 0.85, "dimensions_of_bonding": 3, "is_polar": false, "nearest_neighbours_Å": {"Np–N": 2.39, "Eu–N": 2.62}, "neighbours": {"Eu": "6 N at 2.62 Å, 6 Eu at 3.53 Å and 6 Np at 3.55 Å [EuN₆ octahedron, angles 85 to 95°]", "Np1": "6 N at 2.48 Å and 12 Np (3 at 3.49, 3 at 3.50 and 6 at 3.53 Å) [NpN₆ octahedron]", "Np2": "6 N (3 at 2.39 and 3 at 2.49 Å), 9 Np (3 at 3.50 and 6 at 3.53 Å) and 3 Eu at 3.55 Å [NpN₆ octahedron, angles 87 to 95°]", "N1": "6 Np at 2.48 Å", "N2": "6 Np (3 at 2.48 and 3 at 2.49 Å)", "N3": "3 Np at 2.39 Å and 3 Eu at 2.62 Å"}, "lowest_mixture_of_other_formulas": [{"formula": "NpN", "space_group": "Fm-3m", "share_of_atoms": 0.6, "formation_energy_eV_per_atom": -1.555, "structure_is_from": "the Materials Project"}, {"formula": "EuNpN2", "space_group": "R-3m", "share_of_atoms": 0.4, "formation_energy_eV_per_atom": -1.511, "structure_is_from": "Alexandria"}], "energy_above_that_mixture_meV_per_atom": 9}, "structure": {"cell": {"a": 3.527, "c": 43.034}, "sites": [["Eu", "3a", 0, 0, 0], ["Np", "6c", 0, 0, 0.1996], ["Np", "6c", 0, 0, 0.4008], ["N", "3b", 0, 0, 0.5], ["N", "6c", 0, 0, 0.1007], ["N", "6c", 0, 0, 0.295]], "relaxed_in": "r²SCAN", "before_relaxation": {"source": "a calculated one, made by putting other elements into a structure from the Materials Project or the Crystallography Open Database and relaxing it with the learned potential PET-OMat", "left_out_as_compressed": true, "compared_with": "the relaxed cell, which is over 3% larger"}}, "notes_on_the_results": {"notes": ["Through its 6 N, Eu shares edges with 6 Eu and 6 Np, and corners with 6 Np. Through its 6 N, Np1 shares edges with 12 Np, and corners with 6 Np (Np–N–Np 180°). Through its 6 N, Np2 shares edges with 3 Eu and 9 Np, and corners with 3 Eu and 3 Np (Np–N–Np 180°).", "The formation energy is relative to distorted bcc Eu (antiferromagnetic in r²SCAN), α-Np and N₂ molecules.", "The relaxed crystal is itself among the listed phases, one built by analogy with a form of CeU₄N₅.", "The magnetic order is undecided, since the lowest states are too close to rank with confidence.", "Spin–orbit coupling's change in the states at the Fermi level is so large that it may come from a sharp peak in the density of states, and is then unreliable."]}, "run_times": {"relaxation_and_ground_state": ["r²SCAN single point, 11 runs (10 atoms, spin-polarised): from 1.8 min to 9.5 min (both of those: 200 k-points, light settings) on 4 vCPUs (Intel Xeon), summing to 53 min.", "r²SCAN single point, 25 runs (spin-polarised): from 52 s (20 atoms, 100 k-points, light settings) to 78 min (20 atoms, 361 k-points) on 16 vCPUs (Intel Xeon), summing to 3.9 h.", "r²SCAN relaxation, with its SCF unconverged, 3 runs (spin-polarised): from 99 s (10 atoms, 289 k-points) to 5.3 min (20 atoms, 361 k-points) on 16 vCPUs (Intel Xeon), summing to 11 min.", "r²SCAN relaxation, 7 runs (spin-polarised): from 3.2 min (10 atoms, 675 k-points, 7 steps) to 65 min (20 atoms, 121 k-points, 8 steps) on 16 vCPUs (Intel Xeon), summing to 2.3 h.", "r²SCAN relaxation, 2 runs (20 atoms, 361 k-points, spin-polarised): 26 min (6 steps) and 57 min (7 steps) on 32 vCPUs (Intel Xeon).", "r²SCAN single point with band energies, 3 runs (10 atoms, 675 k-points, bands at 165 k-points, spin-polarised): 43 s to 3.8 min each on 16 vCPUs, summing to 6.4 min.", "r²SCAN single point with density of states (10 atoms, 128 k-points, 1,024-point k-mesh for the density of states, spin-polarised): 17 s on 16 vCPUs (AMD EPYC).", "r²SCAN+SOC single point with density of states, 2 runs (10 atoms, 128 k-points, 1,024-point k-mesh for the density of states): 4.5 to 5.1 min each on 16 vCPUs (Intel Xeon).", "Together these used 155 vCPU-hours."]}}